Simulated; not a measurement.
{"formula": "Hf2Zn3In3", "space_group": "Pmmm", "property": "relaxed structure and formation energy", "method": {"name": "r²SCAN", "program": "dft", "known_error": "On alloys and other crystals with few anions or none in our tests, it missed measured formation enthalpies by 0.05 eV per atom and volumes by 1.5% on average. Its competing phases and elements may have used any of our builds. Put on one zero, their energies agreed within 0.13 meV per atom in nine of ten, but about one magnetic run in fifty ended in another state."}, "notes": ["A learned potential took the relaxation's first steps, and DFT finished it. No distortion of lower symmetry was looked for, except any that an order of spins or orbitals brings, so the crystal may be unstable against one.", "The values with spin–orbit coupling rest on a further run, with no atom moved. All the others leave it out.", "The hull is built from a list of measured and predicted phases of these elements, in the same method. Most of those were relaxed by a learned potential and then loosely by DFT, which in a few left the potential's cell as it was.", "In our tests the cohesive energies of 22 transition metals missed by 0.4 eV per atom on average, and a compound carries its elements' errors in proportion.", "The states at the Fermi level are averaged over about 0.1 eV.", "A label such as Zn1 counts that element's sites, in the structure's order.", "The formation energy is relative to hcp Hf, hcp Zn and tetragonal In.", "Our list of phases has no other structure of this formula, so none was compared."], "structure": {"cell": {"a": 4.188, "b": 4.231, "c": 8.447}, "sites": [["Hf", "2q", 0, 0, 0.2443], ["Zn", "1b", 0.5, 0, 0], ["Zn", "2t", 0.5, 0.5, 0.2363], ["In", "1d", 0.5, 0, 0.5], ["In", "1e", 0, 0.5, 0], ["In", "1g", 0, 0.5, 0.5]], "relaxed_in": "r²SCAN", "before_relaxation": {"source": "a calculated one from the Alexandria database", "space_group": "Pmmm", "cell": {"a": 4.231, "b": 4.265, "c": 8.509}, "sites": [["Hf", "2q", 0, 0, 0.2445], ["Zn", "1b", 0.5, 0, 0], ["Zn", "2t", 0.5, 0.5, 0.2362], ["In", "1d", 0.5, 0, 0.5], ["In", "1e", 0, 0.5, 0], ["In", "1g", 0, 0.5, 0.5]]}}, "values": {"formation_energy_eV_per_atom": -0.232, "energy_above_hull_meV_per_atom": 11, "cohesive_energy_eV_per_atom": 3.27, "band_gap_eV": 0.0, "states_at_fermi_level_per_eV_per_atom": 0.26, "unenhanced_sommerfeld_coefficient_mJ_per_K2_per_mol_of_atoms": 0.62, "density_g_per_cm3": 9.96, "volume_Å3_per_atom": 18.71, "magnetic_order": "none", "formation_energy_with_spin_orbit_eV_per_atom": -0.233, "band_gap_with_spin_orbit_eV": 0.0, "states_at_fermi_level_with_spin_orbit_per_eV_per_atom": 0.27, "dimensions_of_bonding": 3, "is_polar": false, "nearest_neighbours_Å": {"Zn–In": 2.89, "Zn–Zn": 2.91, "Hf–Zn": 2.94, "In–In": 2.98}, "neighbours": {"Hf": "6 Zn (2 at 2.94 and 4 at 2.98 Å) and 6 In (2 at 2.96, 2 at 3.01 and 2 at 3.02 Å) [cuboctahedron]", "Zn1": "4 Zn at 2.91 Å, 4 Hf at 2.94 Å and 4 In at 2.98 Å [cuboctahedron]", "Zn2": "6 In (2 at 2.89, 2 at 3.06 and 2 at 3.07 Å), 2 Zn at 2.91 Å and 4 Hf at 2.98 Å [cuboctahedron]", "In1": "4 In at 2.98 Å, 4 Hf at 3.01 Å and 4 Zn at 3.07 Å [cuboctahedron]", "In2": "8 Zn (4 at 2.89 and 4 at 2.98 Å) and 4 Hf at 2.96 Å [cuboctahedron]", "In3": "4 In at 2.98 Å, 4 Hf at 3.02 Å and 4 Zn at 3.06 Å [cuboctahedron]"}, "lowest_mixture_of_other_formulas": [{"formula": "HfZn2In", "space_group": "P4/mmm", "share_of_atoms": 0.605, "formation_energy_eV_per_atom": -0.251, "structure_is_by_analogy": true}, {"formula": "Hf2In5", "space_group": "P4/mbm", "share_of_atoms": 0.313, "formation_energy_eV_per_atom": -0.251, "structure_is_from": "the Materials Project"}, {"formula": "Hf5Zn39", "space_group": "C2/m", "share_of_atoms": 0.082, "formation_energy_eV_per_atom": -0.155, "structure_is_by_analogy": true}], "energy_above_that_mixture_meV_per_atom": 11}, "notes_on_the_results": {"notes": ["No lower state came from starting with parallel spins."]}, "run_times": {"relaxation_and_ground_state": ["The learned potential PET-MAD, first guess at the structure, which DFT may not use (8 atoms): 11 s on 4 vCPUs (AMD EPYC).", "r²SCAN single point, 5 runs (8 atoms): from 10 s (216 k-points, light settings) to 20 s (600 k-points) on 4 vCPUs (AMD EPYC), summing to 72 s.", "r²SCAN relaxation, 2 runs (8 atoms): 9 s (280 k-points, 4 steps) and 15 s (600 k-points, 3 steps) on 16 vCPUs.", "r²SCAN single point with band energies (8 atoms, 294 k-points, bands at 275 k-points): 9 s on 16 vCPUs (AMD EPYC).", "r²SCAN single point with density of states (8 atoms, 128 k-points, 1,024-point k-mesh for the density of states): 21 s on 4 vCPUs (AMD EPYC).", "r²SCAN+SOC single point with density of states (8 atoms, 128 k-points, 1,024-point k-mesh for the density of states): 24 s on 16 vCPUs (AMD EPYC).", "Together these used 22 vCPU-minutes."]}}